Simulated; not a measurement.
{"material": "amorphous As₃₁Ge₁₀Se₅₉", "family": "selector and phase-change alloys", "design": {"base": "Se", "second": "Ge", "second_percent": 10, "third": "As", "third_percent": 31, "fourth": null, "fourth_percent": 0}, "nominal_atomic_percent": {"As": 31.0, "Ge": 10.0, "Se": 59.0}, "method": "One cell of this glass, which learned potentials quenched from the melt and DFT then relaxed. One cell's values scatter about the glass's. The melts were cooled under a load, which was chosen to bring six trial glasses near their measured densities. So fast a quench leaves more disorder than a real glass has, and the composition may really crystallise or unmix. VASP then calculated the cells in r²SCAN+rVV10 at one k-point, without spin. A cell counts as relaxed if no force is over 0.15 eV/Å. A learned potential proposes how the ions follow a strain or a field, and directions in which it slides are pinned. That can leave one cell's modulus a fifth too high. The moduli are Voigt's averages, an upper bound. Neighbours are counted within 0.4 Å of the sum of their covalent radii but not across four-membered rings, and their means are over the atoms. The mean bond length averages each kind of bond's median. The formation energy is from the elements' crystals and molecules, whose runs had their own cutoff and k-meshes, with no correction. The electrons' responses are plain r²SCAN's. The spectrum is of independent electrons on a finer mesh, with the empty bands raised by HSE06's shift. Tauc's line is fitted where α is 100,000 to 400,000 per cm. The index is at 1550 nm, from that spectrum alone. The index leaves out the defects' absorption, below the Tauc gap or under 0.25 eV in r²SCAN. A nearly gapless cell's index can be a fifth from the others'.", "check_against_measurements": {"summary": "Against measurements on chalcogenide films and glasses, this method's mean error, and its root-mean-square error in a change, were: density 3% low and 4% (32 cases, and 1 with no value); Young's modulus 14% low and 20% (32 cases); index 7% high and 11% (18 cases); dielectric constant κ 4% high and 24% (8 cases, and 2 with no value); Tauc gap 22% low and 29% (27 cases). Over amorphous materials of all sorts, they were 1% high and 2% for 50 bond lengths, and 1% high and 13% for 53 coordination numbers. Between like materials the Tauc gap did no better than predicting no change. There were too few cases to judge dielectric constant κ. No formation energy or thermal conductivity was compared.", "properties": {"density": {"bar": "met", "least_change_taken_as_resolved": "10%"}, "Young's modulus": {"bar": "missed, with an error in a change of 20%, against a bar of 13% and 44% for predicting no change", "least_change_taken_as_resolved": "22%"}, "refractive index": {"bar": "missed, with an error in a change of 11%, against a bar of 3.5% and 22% for predicting no change", "least_change_taken_as_resolved": "13%"}, "mean bond length": {"bar": "missed, with an error in a change of 2.7% among films, against a bar of 2% and 22% for predicting no change", "least_change_taken_as_resolved": "4%"}, "mean coordination number": {"bar": "missed, with an error in a change of 13% (15% among films), against a bar of 10% and 69% for predicting no change", "least_change_taken_as_resolved": "17%"}}, "failed": {"Tauc gap, between like materials": "an error in a change of 29%, against a bar of 9% and 24% for predicting no change"}}, "atoms_in_the_cell": {"As": 32, "Ge": 10, "Se": 60}, "density_g_per_cm3": 4.346, "youngs_modulus_gpa": 16.741, "mean_coordination": 2.51, "mean_bond_length_angstrom": 2.419, "formation_energy_ev_per_atom": -0.083, "static_dielectric_constant": 11.419, "refractive_index": 2.777, "tauc_gap_ev": 1.635, "bulk_modulus_gpa": 13.426, "shear_modulus_gpa": 6.478, "electronic_dielectric_constant": 7.369, "hse06_gap_between_levels_at_gamma_ev": 1.264, "failures": [], "structure_from_the_learned_potential": {"cubic_cell_side_angstrom": 14.576, "positions_angstrom": {"As": [[10.951, 1.192, 14.047], [0.022, 11.652, 0.051], [12.508, 5.007, 7.082], [8.918, 4.823, 2.78], [3.251, 11.619, 1.19], [8.76, 11.173, 9.645], [12.651, 7.447, 1.875], [2.163, 13.465, 9.875], [3.156, 6.298, 5.013], [2.832, 12.56, 7.623], [1.946, 3.328, 14.415], [5.01, 8.358, 3.283], [2.882, 12.631, 3.441], [12.236, 13.096, 4.711], [1.51, 8.86, 2.839], [10.862, 9.104, 11.375], [0.775, 1.46, 11.4], [5.467, 13.651, 5.319], [0.156, 5.616, 4.015], [1.022, 7.716, 5.031], [7.276, 2.207, 13.654], [4.418, 7.039, 14.111], [4.73, 10.212, 11.247], [5.406, 5.531, 8.039], [11.607, 12.658, 13.365], [11.148, 9.586, 6.634], [14.025, 11.038, 7.802], [7.601, 1.429, 3.208], [5.894, 13.056, 9.539], [12.338, 2.551, 9.701], [9.364, 13.154, 3.025], [12.683, 7.893, 14.005]], "Ge": [[1.736, 0.516, 1.244], [8.855, 12.782, 5.48], [7.783, 3.558, 6.513], [10.356, 4.775, 14.526], [8.467, 9.094, 4.321], [14.365, 7.71, 8.642], [6.222, 9.738, 1.577], [6.101, 3.897, 11.173], [9.116, 4.506, 9.129], [2.136, 8.382, 11.683]], "Se": [[14.5, 5.865, 1.664], [2.777, 2.407, 12.354], [11.961, 0.112, 12.113], [8.557, 9.892, 2.072], [11.987, 8.127, 8.43], [2.132, 7.866, 14.007], [0.116, 7.335, 10.985], [13.713, 11.406, 12.486], [11.3, 4.703, 10.052], [4.219, 13.492, 11.207], [9.347, 14.175, 14.476], [2.358, 10.722, 11.489], [8.956, 5.579, 7.011], [12.831, 2.655, 7.333], [3.786, 0.022, 6.764], [12.61, 4.801, 4.628], [12.987, 13.164, 0.814], [10.879, 13.123, 6.714], [10.83, 3.58, 1.932], [6.018, 8.833, 13.968], [8.33, 2.367, 8.516], [0.055, 1.824, 0.241], [1.284, 9.446, 7.973], [0.929, 14.023, 3.185], [12.166, 5.649, 13.274], [8.794, 6.293, 0.818], [5.379, 1.175, 4.083], [13.232, 10.229, 5.656], [11.013, 11.438, 3.448], [10.537, 8.036, 4.872], [5.396, 10.723, 8.974], [7.787, 5.546, 10.799], [3.369, 6.672, 7.372], [10.618, 9.142, 13.811], [13.81, 9.551, 2.258], [11.029, 0.245, 3.416], [6.894, 7.302, 4.367], [2.478, 13.381, 14.296], [10.99, 11.423, 10.627], [0.532, 13.003, 6.938], [5.843, 4.155, 13.529], [0.23, 5.617, 7.586], [9.532, 3.108, 12.926], [5.452, 3.905, 6.234], [7.656, 12.69, 11.155], [8.526, 9.024, 10.733], [1.853, 1.188, 9.272], [4.251, 4.222, 9.743], [7.001, 3.473, 2.096], [7.353, 14.119, 6.76], [3.398, 2.184, 1.431], [7.714, 10.679, 5.905], [4.267, 7.844, 10.748], [14.249, 3.527, 10.82], [6.897, 1.652, 11.34], [9.054, 2.389, 4.897], [2.001, 10.612, 4.44], [4.427, 6.488, 1.88], [5.609, 12.039, 1.53], [1.945, 4.183, 4.557]]}}, "structure_relaxed_by_dft": {"cubic_cell_side_angstrom": 14.429, "positions_angstrom": {"As": [[10.797, 1.114, 13.895], [0.013, 11.709, 14.15], [12.691, 4.974, 6.914], [8.817, 4.685, 2.913], [3.221, 11.674, 1.093], [8.515, 11.16, 9.338], [12.517, 7.794, 1.884], [2.075, 13.35, 9.831], [3.318, 5.907, 5.048], [2.689, 12.403, 7.582], [1.474, 3.503, 14.344], [4.865, 8.002, 3.172], [2.833, 12.523, 3.399], [12.141, 12.814, 4.608], [1.824, 8.768, 2.722], [10.481, 8.993, 11.143], [0.862, 1.478, 11.374], [5.349, 13.419, 5.29], [0.528, 5.086, 3.593], [1.18, 7.24, 4.675], [7.163, 2.129, 13.606], [4.438, 6.895, 13.809], [4.693, 10.34, 11.122], [5.475, 5.501, 8.053], [11.286, 12.469, 12.993], [11.068, 9.338, 6.394], [13.761, 10.941, 7.62], [7.537, 1.321, 3.224], [5.774, 13.261, 9.445], [12.401, 2.521, 9.547], [9.253, 12.808, 2.915], [12.299, 8.08, 13.841]], "Ge": [[1.627, 0.693, 1.38], [8.741, 12.464, 5.391], [7.779, 3.428, 6.57], [10.17, 4.766, 0.017], [8.346, 8.778, 4.3], [14.201, 7.688, 8.603], [6.109, 9.495, 1.581], [5.991, 3.933, 11.173], [9.12, 4.394, 9.141], [2.14, 8.331, 11.573]], "Se": [[13.955, 6.008, 1.416], [2.741, 2.49, 12.526], [11.694, 0.14, 11.846], [8.437, 9.643, 2.081], [11.814, 8.016, 8.335], [2.163, 7.679, 13.868], [0.096, 7.303, 10.957], [13.494, 11.369, 12.066], [11.315, 4.627, 9.998], [4.124, 13.35, 11.211], [9.177, 13.904, 14.238], [2.328, 10.691, 11.5], [8.92, 5.479, 7.035], [13.04, 2.619, 7.237], [3.672, 14.425, 6.698], [12.708, 4.945, 4.515], [12.66, 12.917, 0.626], [10.768, 12.8, 6.624], [10.708, 3.492, 1.944], [5.949, 8.761, 13.759], [8.443, 2.217, 8.542], [14.257, 1.727, 0.22], [1.226, 9.508, 8.016], [0.767, 13.781, 3.127], [11.735, 5.861, 13.061], [8.622, 6.217, 0.99], [5.3, 1.099, 4.071], [13.192, 9.949, 5.438], [10.945, 11.12, 3.375], [10.405, 7.679, 4.751], [5.286, 10.949, 8.794], [7.799, 5.463, 10.818], [3.727, 6.928, 7.222], [10.213, 9.29, 13.554], [14.101, 9.71, 1.96], [10.901, 0.074, 3.311], [6.75, 7.015, 4.348], [3.035, 13.793, 14.382], [10.786, 11.239, 10.237], [0.409, 12.97, 6.918], [5.832, 4.139, 13.556], [0.495, 5.732, 7.483], [9.427, 3.023, 12.832], [5.428, 3.71, 6.376], [7.686, 12.81, 10.874], [8.176, 8.999, 10.384], [1.978, 1.231, 9.246], [4.14, 4.407, 9.804], [6.874, 3.374, 2.182], [7.297, 13.869, 6.688], [2.79, 2.727, 1.811], [7.621, 10.371, 5.888], [4.281, 7.946, 10.579], [14.223, 3.545, 10.816], [6.62, 1.644, 11.311], [9.017, 2.259, 4.92], [2.155, 10.467, 4.448], [4.522, 6.158, 1.676], [5.576, 11.812, 1.665], [2.193, 3.899, 5.479]]}}, "run_times": ["melt and quench on a learned NEP in LAMMPS, and an anneal on PET-MAD-S 1.6, 6 runs (98 to 102 atoms): 895 to 1,034 s each on 4 vCPUs (AMD EPYC).", "r²SCAN+rVV10 relaxation in VASP, 6 runs (98 to 102 atoms): 306 to 2,054 s each on 16 vCPUs (AMD EPYC, Intel Xeon).", "r²SCAN response to a field in VASP, 4 runs (98 to 102 atoms): 1,314 to 1,904 s each on 16 vCPUs (AMD EPYC, Intel Xeon).", "r²SCAN+rVV10 force constants in VASP, 4 runs (98 to 102 atoms): 556 to 901 s each on 16 vCPUs (AMD EPYC).", "r²SCAN+rVV10 elastic constants in VASP, 6 runs (98 to 102 atoms): 844 to 1,509 s each on 16 vCPUs (AMD EPYC, Intel Xeon).", "HSE06 levels in VASP, 4 runs (98 to 102 atoms): 121 to 249 s each on 16 vCPUs (AMD EPYC, Intel Xeon).", "r²SCAN optical spectrum in VASP, 4 runs (98 to 102 atoms): 295 to 728 s each on 16 vCPUs (AMD EPYC, Intel Xeon)."]}